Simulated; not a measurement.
{"formula": "Sr2Pt3AuSn4", "space_group": "P-4m2", "property": "Bader charges", "method": {"name": "r²SCAN, with Bader's analysis of the density", "program": "our DFT code", "known_error": "In our tests on over 100 crystals, our DFT code's and VASP's mean charges of an element differed by 0.01 e in the median, and by about 0.3 e at most, in perchlorates, where our DFT code's match a calculation with all the electrons."}, "notes": ["Sites are numbered by element in the order of the structure's list, and are given only where an element's atoms differ by 0.05 e or more.", "A Bader charge is not an oxidation state: in a salt it's usually smaller, and in an alloy it also counts how the atoms share the space.", "Our own script averages the atoms' charges, and gives any maximum of the density on a bond between two like atoms of a non-metal or metalloid to those atoms.", "Electrons between the atoms, as in an electride, count as an atom's unless the density has a maximum there.", "The values leave out spin–orbit coupling."], "values": {"mean_charges_e": {"Sr": 1.45, "Pt": -1.33, "Au": -0.87, "Sn": 0.49}, "charges_of_unlike_sites_e": {"Pt1": -1.1, "Pt2": -1.44}, "mean_basin_volumes_Å3": {"Sr": 19.4, "Pt": 28.0, "Au": 25.8, "Sn": 21.8}}, "structure": {"cell": {"a": 4.706, "c": 10.65}, "sites": [["Sr", "2g", 0, 0.5, 0.2452], ["Pt", "1a", 0, 0, 0], ["Pt", "2g", 0, 0.5, 0.6231], ["Au", "1b", 0.5, 0.5, 0], ["Sn", "1c", 0.5, 0.5, 0.5], ["Sn", "1d", 0, 0, 0.5], ["Sn", "2g", 0, 0.5, 0.8715]], "relaxed_in": "r²SCAN", "starting_structure": "a calculated one from the Alexandria database"}, "ground_state": {"method": "r²SCAN", "program": "our DFT code", "energy_above_hull_meV_per_atom": 13, "magnetic_order": "none"}, "run_times": {"this_property": ["Our DFT code, r²SCAN single point with Bader charges (10 atoms, 384 k-points): 45 s on 4 vCPUs (AMD EPYC)."]}}